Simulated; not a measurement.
{"material": "amorphous As₂₂Ge₁₂Te₆₆", "family": "selector and phase-change alloys", "design": {"base": "Te", "second": "Ge", "second_percent": 12, "third": "As", "third_percent": 22, "fourth": null, "fourth_percent": 0}, "nominal_atomic_percent": {"As": 22.0, "Ge": 12.0, "Te": 66.0}, "method": "One cell of this glass, which learned potentials quenched from the melt and DFT then relaxed. One cell's values scatter about the glass's. The melts were cooled under a load, which was chosen to bring six trial glasses near their measured densities. So fast a quench leaves more disorder than a real glass has, and the composition may really crystallise or unmix. VASP then calculated the cells in r²SCAN+rVV10 at one k-point, without spin. A cell counts as relaxed if no force is over 0.15 eV/Å. A learned potential proposes how the ions follow a strain or a field, and directions in which it slides are pinned. That can leave one cell's modulus a fifth too high. The moduli are Voigt's averages, an upper bound. Neighbours are counted within 0.4 Å of the sum of their covalent radii but not across four-membered rings, and their means are over the atoms. The mean bond length averages each kind of bond's median. The formation energy is from the elements' crystals and molecules, whose runs had their own cutoff and k-meshes, with no correction. The electrons' responses are plain r²SCAN's. The spectrum is of independent electrons on a finer mesh, with the empty bands raised by HSE06's shift. Tauc's line is fitted where α is 100,000 to 400,000 per cm. The index is at 1550 nm, from that spectrum alone. The index leaves out the defects' absorption, below the Tauc gap or under 0.25 eV in r²SCAN. A nearly gapless cell's index can be a fifth from the others'.", "check_against_measurements": {"summary": "Against measurements on chalcogenide films and glasses, this method's mean error, and its root-mean-square error in a change, were: density 3% low and 4% (32 cases, and 1 with no value); Young's modulus 14% low and 20% (32 cases); index 7% high and 11% (18 cases); dielectric constant κ 4% high and 24% (8 cases, and 2 with no value); Tauc gap 22% low and 29% (27 cases). Over amorphous materials of all sorts, they were 1% high and 2% for 50 bond lengths, and 1% high and 13% for 53 coordination numbers. Between like materials the Tauc gap did no better than predicting no change. There were too few cases to judge dielectric constant κ. No formation energy or thermal conductivity was compared.", "properties": {"density": {"bar": "met", "least_change_taken_as_resolved": "10%"}, "Young's modulus": {"bar": "missed, with an error in a change of 20%, against a bar of 13% and 44% for predicting no change", "least_change_taken_as_resolved": "22%"}, "refractive index": {"bar": "missed, with an error in a change of 11%, against a bar of 3.5% and 22% for predicting no change", "least_change_taken_as_resolved": "13%"}, "mean bond length": {"bar": "missed, with an error in a change of 2.7% among films, against a bar of 2% and 22% for predicting no change", "least_change_taken_as_resolved": "4%"}, "mean coordination number": {"bar": "missed, with an error in a change of 13% (15% among films), against a bar of 10% and 69% for predicting no change", "least_change_taken_as_resolved": "17%"}}, "failed": {"Tauc gap, between like materials": "an error in a change of 29%, against a bar of 9% and 24% for predicting no change"}}, "atoms_in_the_cell": {"As": 22, "Ge": 12, "Te": 66}, "density_g_per_cm3": 5.376, "youngs_modulus_gpa": 20.21, "mean_coordination": 2.46, "mean_bond_length_angstrom": 2.667, "formation_energy_ev_per_atom": 0.093, "bulk_modulus_gpa": 16.227, "shear_modulus_gpa": 7.818, "failures": [], "structure_from_the_learned_potential": {"cubic_cell_side_angstrom": 14.916, "positions_angstrom": {"As": [[1.412, 8.671, 5.45], [1.412, 13.801, 11.882], [8.982, 14.193, 0.289], [9.163, 3.552, 4.143], [3.742, 3.744, 2.315], [5.941, 12.813, 1.966], [2.71, 0.531, 0.046], [0.145, 8.373, 12.16], [10.315, 14.84, 11.335], [7.32, 5.069, 3.295], [6.996, 8.604, 10.685], [2.831, 10.104, 13.639], [3.838, 12.832, 9.472], [10.059, 12.523, 12.222], [6.733, 5.512, 5.694], [10.514, 1.824, 7.858], [4.327, 9.785, 11.661], [3.172, 11.646, 3.725], [2.082, 7.734, 13.6], [11.292, 14.386, 8.122], [4.444, 1.188, 9.182], [12.505, 7.164, 10.593]], "Ge": [[12.608, 11.01, 14.309], [9.703, 0.95, 13.504], [8.519, 2.902, 10.679], [13.59, 8.018, 14.133], [13.97, 9.447, 5.54], [7.523, 11.499, 4.564], [5.413, 3.404, 5.663], [5.142, 9.496, 7.212], [4.468, 6.461, 0.166], [11.405, 1.997, 1.921], [7.593, 10.982, 10.253], [13.718, 14.896, 14.615]], "Te": [[9.15, 7.478, 9.642], [0.796, 2.396, 14.788], [11.026, 5.746, 12.189], [2.565, 10.993, 6.189], [9.219, 11.417, 6.531], [9.878, 14.133, 5.942], [7.403, 9.05, 13.282], [13.282, 9.793, 8.049], [13.078, 11.579, 4.32], [6.925, 6.327, 13.831], [9.121, 4.747, 6.454], [14.174, 2.388, 11.212], [7.924, 8.473, 7.254], [6.181, 13.727, 4.484], [11.871, 2.229, 14.276], [1.873, 1.504, 11.782], [1.868, 1.196, 8.42], [7.372, 12.353, 12.492], [11.145, 8.86, 13.842], [14.6, 12.26, 8.531], [8.338, 11.539, 2.086], [4.089, 6.867, 7.327], [13.703, 14.441, 7.091], [6.242, 12.29, 8.412], [7.998, 2.884, 13.223], [10.169, 11.212, 9.966], [2.057, 1.442, 5.693], [1.471, 7.569, 7.85], [9.148, 5.601, 0.588], [13.467, 11.557, 11.905], [2.639, 10.497, 9.806], [11.037, 3.364, 10.069], [0.091, 5.857, 4.517], [8.602, 7.346, 2.682], [3.015, 0.111, 2.603], [4.362, 6.249, 2.905], [13.474, 14.479, 11.841], [14.867, 6.059, 10.979], [12.645, 7.597, 4.26], [3.748, 7.193, 11.625], [12.133, 6.586, 7.999], [12.484, 2.736, 6.301], [1.28, 13.268, 14.494], [4.695, 9.723, 0.537], [0.975, 6.111, 1.834], [5.749, 2.295, 3.312], [11.26, 4.45, 2.85], [9.164, 0.818, 2.418], [2.918, 4.104, 5.883], [6.333, 14.789, 0.296], [6.049, 1.386, 7.173], [0.083, 2.866, 2.503], [2.755, 9.357, 2.534], [11.902, 13.084, 0.757], [13.367, 0.669, 3.003], [4.554, 3.724, 14.752], [11.133, 9.93, 3.236], [0.998, 13.086, 3.099], [14.564, 9.877, 0.755], [13.624, 5.636, 0.225], [8.082, 0.435, 9.923], [6.882, 4.67, 9.636], [6.081, 9.35, 4.642], [14.032, 4.58, 7.68], [4.256, 13.478, 11.972], [4.613, 3.473, 10.556]]}}, "structure_relaxed_by_dft": {"cubic_cell_side_angstrom": 15.006, "positions_angstrom": {"As": [[1.453, 8.628, 5.357], [1.597, 13.798, 11.988], [9.182, 14.237, 0.407], [9.199, 3.51, 4.204], [3.584, 4.001, 2.537], [5.913, 12.905, 1.962], [2.953, 0.466, 0.11], [0.134, 8.655, 12.192], [10.352, 14.832, 11.481], [7.354, 5.093, 3.346], [6.945, 8.572, 10.674], [2.856, 10.093, 13.634], [3.913, 12.831, 9.486], [10.124, 12.465, 12.36], [6.756, 5.511, 5.755], [10.466, 1.785, 8.107], [4.331, 9.64, 11.664], [3.331, 11.686, 3.725], [1.976, 7.765, 13.613], [11.386, 14.449, 8.355], [4.581, 1.085, 9.189], [12.515, 7.445, 10.623]], "Ge": [[12.58, 11.165, 14.465], [9.835, 0.885, 13.674], [8.604, 2.91, 10.879], [13.563, 8.151, 14.06], [14.14, 9.491, 5.537], [7.517, 11.534, 4.53], [5.426, 3.396, 5.666], [5.034, 9.603, 7.32], [4.369, 6.667, 0.154], [11.543, 1.994, 1.987], [7.638, 10.929, 10.347], [13.981, 0.12, 14.491]], "Te": [[9.12, 7.448, 9.706], [0.987, 2.339, 14.781], [11.227, 5.989, 12.387], [2.58, 10.969, 6.152], [9.578, 11.294, 6.299], [9.827, 14.132, 6.245], [7.348, 8.95, 13.309], [13.355, 10.048, 8.005], [13.404, 11.657, 4.201], [6.819, 6.177, 13.962], [9.162, 4.736, 6.495], [14.567, 2.491, 11.352], [7.983, 8.481, 7.308], [6.355, 13.867, 4.448], [12.001, 2.225, 14.396], [2.094, 1.411, 11.847], [2.005, 1.202, 8.466], [7.363, 12.085, 12.672], [11.085, 8.963, 13.876], [14.731, 12.449, 8.508], [8.172, 11.433, 1.994], [4.115, 6.927, 7.272], [13.728, 14.703, 7.225], [6.356, 12.341, 8.538], [8.124, 2.825, 13.444], [10.227, 11.187, 10.075], [2.056, 1.406, 5.74], [1.45, 7.545, 7.76], [9.132, 5.485, 0.599], [13.144, 11.828, 11.991], [2.707, 10.496, 9.761], [11.13, 3.299, 10.24], [14.89, 5.911, 4.409], [8.711, 7.29, 2.665], [3.184, 0.215, 2.701], [4.497, 6.416, 2.876], [13.634, 14.707, 11.835], [14.956, 6.48, 10.772], [12.642, 7.648, 4.376], [3.63, 7.106, 11.647], [12.042, 6.761, 8.11], [12.268, 2.814, 6.409], [1.457, 13.343, 14.625], [4.765, 9.691, 0.437], [0.802, 6.27, 1.727], [5.654, 2.432, 3.178], [11.228, 4.485, 2.806], [9.32, 0.775, 2.526], [2.915, 4.093, 5.86], [6.542, 14.768, 0.218], [6.216, 1.446, 7.218], [0.032, 3.062, 2.359], [2.813, 9.46, 2.486], [12.348, 13.397, 0.831], [13.582, 0.836, 3.162], [3.896, 3.776, 14.912], [11.035, 10.291, 3.84], [1.226, 13.185, 3.169], [14.634, 9.959, 0.611], [13.677, 5.731, 14.983], [8.101, 0.415, 10.187], [6.94, 4.632, 9.786], [6.13, 9.375, 4.796], [13.893, 4.741, 7.602], [4.297, 13.298, 12.041], [4.704, 3.329, 10.636]]}}, "run_times": ["melt and quench on a learned NEP in LAMMPS, and an anneal on PET-MAD-S 1.6, 6 runs (100 atoms): 917 to 946 s each on 4 vCPUs (AMD EPYC).", "r²SCAN+rVV10 relaxation in VASP, 6 runs (100 atoms): 1,250 to 2,524 s each on 16 vCPUs (AMD EPYC, Intel Xeon).", "r²SCAN response to a field in VASP, with no result, 3 runs: 172 to 4,742 s each on 16 vCPUs (AMD EPYC, Intel Xeon).", "r²SCAN+rVV10 elastic constants in VASP, 6 runs (100 atoms): 764 to 1,719 s each on 16 vCPUs (AMD EPYC, Intel Xeon).", "HSE06 levels in VASP, 4 runs (100 atoms): 144 to 234 s each on 16 vCPUs (AMD EPYC).", "r²SCAN optical spectrum in VASP, 4 runs (100 atoms): 522 to 1,032 s each on 16 vCPUs (AMD EPYC, Intel Xeon).", "r²SCAN response to a field in VASP (100 atoms): 4,067 s on 16 vCPUs (Intel Xeon).", "r²SCAN+rVV10 force constants in VASP (100 atoms): 803 s on 16 vCPUs (AMD EPYC)."]}